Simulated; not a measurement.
{"formula": "CsCuMgF6", "space_group": "Imma", "property": "relaxed structure and formation energy", "method": {"name": "r²SCAN", "program": "dft", "known_error": "On oxides and halides in our tests, it missed measured formation enthalpies by 0.07 eV per atom and volumes by 1% on average. Its competing phases and elements may have used any of our builds. Put on one zero, their energies agreed within 0.13 meV per atom in nine of ten, but about one magnetic run in fifty ended in another state."}, "notes": ["A learned potential took the relaxation's first steps, and DFT finished it. No distortion of lower symmetry was looked for, except any that an order of spins or orbitals brings, so the crystal may be unstable against one.", "The hull is built from a list of measured and predicted phases of these elements, in the same method. Most of those were relaxed by a learned potential and then loosely by DFT, which in a few left the potential's cell as it was.", "In our tests the cohesive energies of 22 transition metals missed by 0.4 eV per atom on average, and a compound carries its elements' errors in proportion.", "A label such as F1 counts that element's sites, in the structure's order.", "The formation energy is relative to bcc Cs, fcc Cu, hcp Mg and F₂ molecules.", "Our list of phases has no other structure of this formula, so none was compared.", "r²SCAN can choose the wrong magnetic order, or give one to a crystal that really has none."], "caution": "Some of these results are doubtful; see the notes after them.", "structure": {"cell": {"a": 7.201, "b": 7.209, "c": 10.2}, "sites": [["Cs", "4e", 0, 0.25, 0.6205], ["Cu", "4a", 0, 0, 0], ["Mg", "4c", 0.25, 0.25, 0.25], ["F", "4e", 0, 0.25, 0.3211], ["F", "4e", 0, 0.25, 0.941], ["F", "16j", 0.1864, 0.0481, 0.1233]], "relaxed_in": "r²SCAN", "before_relaxation": {"source": "a calculated one from the Alexandria database", "space_group": "Imma", "cell": {"a": 7.275, "b": 7.413, "c": 10.319}, "sites": [["Cs", "4e", 0, 0.25, 0.6218], ["Cu", "4a", 0, 0, 0], ["Mg", "4c", 0.25, 0.25, 0.25], ["F", "4e", 0, 0.25, 0.3216], ["F", "4e", 0, 0.25, 0.9464], ["F", "16j", 0.1884, 0.0458, 0.1248]]}}, "values": {"formation_energy_eV_per_atom": -2.777, "energy_above_hull_meV_per_atom": 0, "cohesive_energy_eV_per_atom": 4.06, "band_gap_eV": 1.7, "gap_is_direct": false, "least_direct_gap_eV": 1.72, "density_g_per_cm3": 4.2, "volume_Å3_per_atom": 14.71, "magnetic_order": "antiferromagnetic", "kind_of_order_is_decided_in_this_method": true, "net_moment_μB_per_formula_unit": 0.0, "dimensions_of_bonding": 3, "is_polar": false, "nearest_neighbours_Å": {"Cu–F": 1.87, "Mg–F": 1.94, "Cs–F": 3.05}, "neighbours": {"Cs": "18 F at 3.05 to 3.66 Å", "Cu": "6 F (4 at 1.87 and 2 at 1.90 Å) [CuF₆ octahedron]", "Mg": "6 F (2 at 1.94 and 4 at 2.00 Å) [MgF₆ octahedron, angles 87 to 93°]", "F1": "2 Mg at 1.94 Å (136° apart) and 1 Cs at 3.05 Å", "F2": "2 Cu at 1.90 Å (143° apart) and 1 Cs at 3.27 Å", "F3": "1 Cu at 1.87 Å, 1 Mg at 2.00 Å and 3 Cs (1 at 3.12, 1 at 3.64 and 1 at 3.66 Å)"}, "shortest_distances_of_other_pairs_Å": {"Mg–Mg": 3.6, "Cu–Mg": 3.6, "Cu–Cu": 3.6}, "lowest_mixture_of_other_formulas": [{"formula": "CsCuF4", "space_group": "P4/mmm", "share_of_atoms": 0.667, "formation_energy_eV_per_atom": -2.202, "structure_is_from": "our own calculations"}, {"formula": "MgF2", "space_group": "P4_2/mnm", "share_of_atoms": 0.333, "formation_energy_eV_per_atom": -3.835, "structure_is_from": "the Materials Project"}], "energy_above_that_mixture_meV_per_atom": -31}, "notes_on_the_results": {"notes": ["Through its 6 F, Cu shares corners with 2 Cu (Cu–F–Cu 143°) and 4 Mg. Through its 6 F, Mg shares corners with 4 Cu and 2 Mg (Mg–F–Mg 136°). That count leaves out Cs.", "The relaxed crystal is itself among the listed phases, one from our own calculations.", "The band gap is indirect, from the zone-boundary point k = (0.5, 0.5, 0) to the zone-boundary point k = (0, 0.5, 0.5). The least direct gap lies at the zone-boundary point k = (0.5, 0.5, 0). Here k is in the reciprocal axes of the conventional cell.", "Without a U, the gap in r²SCAN of a compound with moments on an open d shell can be several times too narrow."]}, "run_times": {"relaxation_and_ground_state": ["The learned potential PET-MAD, first guess at the structure, which DFT may not use (18 atoms): 12 s on 4 vCPUs (Intel Xeon).", "r²SCAN single point, 6 runs (18 atoms): from 12 s (45 k-points, spin-polarised) to 23 s (4×4×4 k-mesh, spin-polarised, light settings) on 4 vCPUs (Intel Xeon), summing to 1.8 min.", "r²SCAN single point, 11 runs (spin-polarised): from 6 s (18 atoms, 144 k-points) to 31 s (36 atoms, 24 k-points, light settings) on 16 vCPUs, summing to 2.9 min.", "r²SCAN relaxation, 2 runs (18 atoms, spin-polarised, 5 steps): 13 s (4×4×4 k-mesh) and 25 s (48 k-points) on 16 vCPUs (Intel Xeon).", "r²SCAN single point with band energies, 2 runs (18 atoms, 5×5×5 k-mesh, spin-polarised): 11 s (bands at 80 k-points) and 16 s (bands at 37 k-points) on 16 vCPUs.", "Together these used 72 vCPU-minutes."]}}